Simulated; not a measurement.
{"formula": "SiSe2", "space_group": "I-42d", "property": "second-order optical susceptibility", "method": {"name": "r²SCAN perturbation theory to third order, for the electrons at low frequency with the ions held, on the structure from r²SCAN+rVV10", "program": "The DFT code, with our own scripts for the figures over directions", "known_error": "In our tests on 17 crystals with gaps over 1.5 eV in r²SCAN, a main entry was typically 15% from the one measured with infrared light and at worst 3 times it, in NaNO₂, and small entries were far rougher."}, "notes": ["The response has local fields but no excitons, and keeps r²SCAN's own gap, which is about 2.9 eV on its k-mesh, though a mesh can miss the band edges.", "d is half of χ⁽²⁾, in Voigt's notation with x, y and z along a, b and c. Symmetry, and Kleinman's at low frequency, gives the entries that aren't listed, and all change sign in the inverted crystal.", "A powder's d is Kurtz and Perry's root mean square over orientations, which ignores phase matching. The largest d is a size, without its sign.", "Miller's ratio is the powder's d over the cube of the mean linear susceptibility.", "The remaining notes are on the crystal's structure and ground state.", "The gap in r²SCAN+rVV10 is typically 20 to 30% too narrow, by our tests."], "structure": {"cell": {"a": 5.784, "c": 9.17}, "sites": [["Si", "4a", 0, 0, 0], ["Se", "8d", 0.2334, 0.25, 0.125]], "relaxed_in": "r²SCAN+rVV10", "starting_structure": "a calculated one from the Alexandria database"}, "values": {"powder_d_pm_per_V": 19.9, "largest_d_with_pump_and_harmonic_polarised_alike_pm_per_V": 27.2, "light_polarised_for_that_d": "at θ = 55° from z and φ = 45° from x", "d_pm_per_V": {"d14": 23.6}, "refractive_indices_for_light_polarised": {"across c": 2.438, "along c": 2.459}, "miller_ratio_pm_per_V": 0.162}, "ground_state": {"method": "r²SCAN+rVV10", "program": "dft", "energy_above_hull_meV_per_atom": 0, "magnetic_order": "none"}, "run_times": {"this_property": ["r²SCAN DFPT Raman tensors and χ⁽²⁾ with their ground state (6 atoms, 4×4×4 k-mesh, further k-points of its own for the field's response): 47 s on 16 vCPUs (Intel Xeon)."]}}